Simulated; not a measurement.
{"formula": "CsTlPbBr6", "space_group": "P312", "property": "spin–orbit splittings at the band edges", "method": {"name": "r²SCAN with spin–orbit coupling", "program": "dft", "known_error": "In our tests on 11 semiconductors with no atom heavier than tellurium, r²SCAN's split-off energies were typically 5% under the measured ones (in Carrier and Wei, arXiv:cond-mat/0403409), while its gaps are usually too narrow, and its spin splittings have had only one test against measurement (Sakano et al., arXiv:1205.3005)."}, "notes": ["The bands, and so the gap, were made self-consistent with spin–orbit coupling, with no atom moved.", "Coordinates of k are in the reciprocal axes of the conventional cell.", "The remaining notes are on the crystal's structure and ground state.", "The gap of a halide in r²SCAN+rVV10 is typically 25 to 35% too narrow, by our tests."], "values": {"r²SCAN_gap_without_the_coupling_eV": 1.64, "r²SCAN_gap_with_the_coupling_eV": 1.59, "valence_top_at": "near k = (0.67, −0.33, 0.33)", "conduction_bottom_at": "Γ", "valence_spin_splitting_meV": 62, "conduction_spin_splitting_meV": 0, "conduction_spin_splitting_coefficient_α_eV_Å": "under 0.05"}, "structure": {"cell": {"a": 7.585, "c": 7.463}, "sites": [["Cs", "1a", 0, 0, 0], ["Tl", "1d", "1/3", "2/3", 0.5], ["Pb", "1f", "2/3", "1/3", 0.5], ["Br", "6l", 0.0255, 0.3917, 0.2782]], "relaxed_in": "r²SCAN+rVV10", "starting_structure": "a calculated one from the Alexandria database"}, "ground_state": {"method": "r²SCAN+rVV10", "program": "dft", "energy_above_hull_meV_per_atom": 65, "magnetic_order": "none"}, "notes_on_the_results": {"notes": ["Without the coupling, neither edge is a threefold level that lies clear of the other bands, so no split-off energy is given.", "Spins at the valence edge: the band's two branches lie 62 meV apart, with their spins along [0 0 1]. The edge is a valley away from the k-points at which time reversal makes them meet, so it has no linear coefficient. Of such points the band comes nearest to the edge at L, 78 meV lower, near which its branches part by 2αk, with α of 0.26 eV Å roughly along [0 3 −1], 0.17 along [2 1 0], and next to nothing at right angles to both.", "Spins at the conduction edge: the band's two branches lie within 1 meV of each other. Near Γ they have no splitting that is linear in k, or one with a coefficient under 0.05 eV Å. The fit gives about 0.028, which is too small to be resolved here."]}, "run_times": {"this_property": ["r²SCAN single point, 2 runs (9 atoms): 11 s (3×3×3 k-mesh) and 23 s (5×5×5 k-mesh) on 4 vCPUs (Intel Xeon).", "r²SCAN single point with band energies, 3 runs (9 atoms, 3×3×3 k-mesh): from 28 s (bands at 38 k-points) to 31 s (bands at 39 k-points) on 4 vCPUs (Intel Xeon), summing to 88 s.", "r²SCAN+SOC single point with band energies (9 atoms, 3×3×3 k-mesh, with a search for the band edges over many further k-points): 43 s on 16 vCPUs (Intel Xeon).", "Together these used 20 vCPU-minutes."]}}